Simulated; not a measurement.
{"defect": "a dangling bond on Si, backed by two N and one O", "passivant": "OH", "place": "4.1 Å into the amorphous Si₄O₅N₂ from interface 1, Si(001) under Si₄O₅N₂", "stack": "Si₄O₅N₂ on Si(001)", "series": ["one dangling bond's passivants (at H148, a dangling bond on Si, backed by two N and one O) in a stack of Si₄O₅N₂ on Si(001), by the passivant", "OH on the dangling bonds in a stack of Si₄O₅N₂ on Si(001)"], "model": "The clean cell has 236 atoms and is 11.5 × 11.5 Å in the plane. It repeats 18 Å of Si and 11 Å of amorphous Si₄O₅N₂, with no vacuum. In the plane the Si has r²SCAN's lattice constant (a = 5.444 Å). The film is one small, fully bonded network of about 2.4 g/cm³, which stands in for the glass. The channel's atoms with one, two and three bonds to O or N number 4, 4 and 1 at interface 1, and 4, 5 and 3 at interface 2. The cell is one of 48 networks that were annealed by switching bonds under a model of springs, with six H atoms on chosen sorts of site. The learned potential PET-MAD relaxed the lowest, and r²SCAN chose among eight for a low energy, a clean gap, a small field in the channel and a usual density. The cell was aged until 47 anneals and pushes with PET-MAD proposed nothing that r²SCAN put 0.01 eV lower. r²SCAN then relaxed its atoms and its period. A real interface has many local structures, and this is only one.", "method": "Plane-wave PAW DFT in our DFT code, with waves that fade out about a cutoff of 510 eV and end at 561, the one k-point (¼, ¼, ¼) and 0.01 eV of Gaussian smearing. The meta-GGA r²SCAN and the screened hybrid HSE06 each relaxed all the atoms, at a fixed lattice. The learned potential PET-MAD, which knows no charge, relaxed 10 starts of the bare defect and 50 with the passivant, and proposed their forms. Rough neutral single points, and then the relaxed states' orbitals, suggested which charges could be stable with the Fermi level between about -1.6 and 2.7 eV on HSE06's scale below. No charge past ±4 was tried, nor past ±2 in a cell that differs from the clean one only by an O atom or an added H. r²SCAN relaxed the likeliest forms, and any that were built by rule, with the charge +1, 0 or −1 when bare and 0 with the passivant. In each charge that the passivated one held, it also relaxed any new form among the lowest two that another learned potential found from those forms and 32 or more distortions. For the passivated defect that search had two rounds, whose starts and forms are counted together, repeats included. The second had more and other distortions, and handed up to twice as many forms to r²SCAN. HSE06 relaxed the lowest of them, and further starts. Each charge's lowest state was then solved again with a free spin and a search for lower electronic states. A charge counts only if it stays at the defect, and its periodic images are removed by this study's own solution of Komsa and Pasquarello's model for layered dielectrics. The single points are only of the charges that HSE06 holds. So small a cell can't show a shallow level. A layer's band edges are calculated apart, in the same functional on a k-mesh, and lined up by the potential at its inner atoms. They are the bulk material's, and lack a thin layer's confinement, though a monolayer's are those of the lone sheet. A crystal's have r²SCAN's shift from spin–orbit coupling, which nothing else has, and a glass's lie in the tails of its bands. No energy has vibrations or temperature.", "known_errors": "Against 10 measured activation energies of H₂'s reaction with dangling bonds and of the H's loss, with zero-point terms, HSE06 was 0.35 eV off on average (16% of their size). That missed our marks, but beat predicting no change between like cases. The others' mean misses were: HISS 0.36 eV (17%), r²SCAN 0.39 eV (18%). At the Si and Ge of a channel, its barriers counted from H₂ in the gas were on average 0.33 eV too low (21%), and its energies to free an H atom 0.48 eV too high (18%). Some of the measured barriers count from H₂ dissolved in the oxide, which could move that first error by 0.1 eV (6%) either way. Those are all in Si, SiGe, SiC or SiO₂, and no other material's, passivant's or step's energy was checked. r²SCAN's anharmonic X–H stretches were on average 2.6% from 12 measured ones, some of them on free surfaces. That failed our check, as it did no better between like cases than predicting no change. Against 10 measured levels of dangling bonds at Si and SiC under SiO₂, HSE06 was 0.58 eV off on average (28% of the gap). That failed our check, as it did no better between like cases than predicting no change. On Si its +1/0 levels were on average 0.31 eV too low (28%), and its 0/−1 levels 0.13 eV too high (12%). On SiC those of a C adatom over a second-layer C, which may not be the measured centre, were 2.01 eV too high (62%). Against 46 measured levels of main-group defects in bulk crystals, placed in the middle of such stacks' channels, HSE06 gave a value for 43, and was 0.13 eV off on average (7% of the gap). That missed our marks, but beat predicting no change between like cases. Against 24 measured levels of transition metals placed likewise, HSE06 was 0.18 eV off on average (13% of the gap). That passed our check. Against 9 measured levels in insulators, which are less surely assigned, HSE06 gave a value for 7, and was 0.54 eV off on average (8% of the insulator's calculated gap), mostly too low. That missed our marks, but beat predicting no change between like cases. Against 36 measured valence offsets at insulators, HSE06 was 0.73 eV off on average (36% of their size), mostly too low. That missed our marks, but beat predicting no change between like cases. HSE06's isotropic hyperfine couplings were a median of 22% from 9 measured ones. That missed our marks, but beat predicting no change between like cases. A 4×4 k-mesh moved r²SCAN's formation energies of seven defects by up to 0.03 eV (about 1%) in a stack on Si that is 12 Å wide, and a Si vacancy's by 0.18 eV (about 5%) in one of 11 Å. The search for forms had one round unless the method says two, and it can miss a lower one, above all in a glass. After one round, a harder search put some charge over 0.1 eV lower in r²SCAN in 18 of 70 random defects, by 0.55 eV on average (19% of those formation energies) and up to 1.3. After two, a third round did so in 8 of 50 others, by 0.47 eV on average (23% of those formation energies) and up to 1.0. A state with fewer than two unpaired electrons had our DFT code's light search for lower electronic states, and its standard one lowered none of 180 such states. In 139 defects, VASP's r²SCAN levels on the same structures differed by 0.02 eV on average (0.8% of the first layer's HSE06 gap). In 73 cases drawn at random, a wider search from another seed found a passivated form over 0.1 eV lower in r²SCAN for 21, by up to 3.44 eV (74% of its binding energy). In 69 cases, VASP's r²SCAN binding energy on the same structures differed by 0.03 eV on average (0.5%).", "notes": ["The stack was built round an H atom at this site, so a larger passivant may have less room than one that was there as the insulator grew.", "In each charge the search preferred forms in which the passivant stays as a cap on that atom. One with other bonds can be lower.", "Bare: The defect may have further levels in its own layer's wider gap, since a charge whose orbital lies in the bands of Si can't be kept on it here.", "Bare: At a level outside the gap of Si, one of the two charges would in time give its carrier to those bands. It stays at the defect here, since this thin cell's gap is wider or its own atoms hold it.", "With the passivant: No other charge was run, as no form had an orbital at the defect that could take one in that range. This cell can't show a shallow level.", "With the passivant: The defect may have further levels in its own layer's wider gap, since a charge whose orbital lies in the bands of Si can't be kept on it here."], "conventions": "Edges, levels and orbitals count from each functional's own valence edge of Si, where that layer comes nearest to the bare defect. A built-in field makes that edge vary with depth, which moves any energy that changes the charge. A binding energy is what it takes to remove the passivant, and a reaction energy is negative where passivation gives energy off. An energy at an edge or at mid-gap has the Fermi level there in Si, and each defect in its lowest held charge. Atoms keep their numbers in the clean stack, added ones follow those, and z runs across the layers. Each near atom is at its periodic image nearest the defect, so a bond may cross the cell's edge. An IAO charge is an atom's charge in our DFT code's intrinsic atomic orbitals.", "band_edges_eV": {"HSE06": {"Si": {"valence": 0.0, "conduction": 1.13}, "amorphous Si₄O₅N₂": {"valence": -2.36, "conduction": 3.64}}, "HISS": {"Si": {"valence": 0.0, "conduction": 1.41}, "amorphous Si₄O₅N₂": {"valence": -2.69, "conduction": 4.17}}, "TASK": {"Si": {"valence": 0.0, "conduction": 1.0}, "amorphous Si₄O₅N₂": {"valence": -2.26, "conduction": 4.36}}, "r²SCAN": {"Si": {"valence": 0.0, "conduction": 0.76}, "amorphous Si₄O₅N₂": {"valence": -1.97, "conduction": 3.07}}, "G₀W₀ from HSE06, in the bulk crystal, on HSE06's scale, with no like correction to the defect's levels": {"known_error": "G₀W₀'s edges aren't shown to be better than the hybrids'. It has no vertex terms or vibrations, its gap of Si is 1.41 eV, or 26% over the 1.12 measured at room temperature, and a start from r²SCAN made seven crystals' gaps 6 to 15% narrower.", "Si": {"valence": -0.55, "conduction": 0.86}}}, "binding_energy_eV": {"against a free OH radical": {"with both in charge 0": {"HSE06": 4.1, "HISS": 4.24, "r²SCAN": 4.19}, "at the valence edge": {"HSE06": 4.1, "HISS": 4.18, "r²SCAN": 4.19}, "at mid-gap": {"HSE06": 4.1, "HISS": 4.24, "r²SCAN": 4.19}, "at the conduction edge": {"HSE06": 4.1, "HISS": 4.24, "r²SCAN": 4.19}}}, "reaction_energy_at_mid-gap_eV": {"exchanging atoms with O₂ molecules and H₂ molecules": {"HSE06": -3.71, "HISS": -4.01, "r²SCAN": -3.74}, "from H₂O, giving off 1/2 H₂": {"HSE06": -1.1, "HISS": -1.25, "r²SCAN": -1.26}}, "effect on the gap of Si": {"bare, it is neutral across the gap; with the passivant, it is neutral across the gap": ["HSE06", "r²SCAN"], "bare, it has a deep level in the gap; with the passivant, it is neutral across the gap": ["HISS"]}, "lowest_held_charges_as_the_Fermi_level_rises_through_that_gap": {"bare": {"HSE06": ["0"], "HISS": ["+1", "0"], "TASK": ["0"], "r²SCAN": ["0"]}, "passivated": {"HSE06": ["0"], "HISS": ["0"], "r²SCAN": ["0"]}}, "charge_transition_levels_eV": {"bare": {"+1/0": {"HSE06": -0.12, "HISS": 0.05, "TASK": -0.55, "r²SCAN": -0.46}, "0/−1": {"HSE06": 1.31, "HISS": 1.68, "TASK": 1.19, "r²SCAN": 1.07}}, "passivated": "No deep level was found."}, "agreement_of_the_functionals": {"spread_of_the_binding_energy_at_mid-gap": "0.14 eV, or 3% of HSE06's binding energy", "all_give_the_reaction_with_the_elements_one_sign": true, "all_give_one_effect_on_the_gap": false}, "bare_at_mid-gap_in_HSE06": [{"charge": "0", "net_spin_moment_mu_B": 1, "atoms": [{"atom": "Si147", "bonds_angstrom": {"O186": 1.632, "N140": 1.735, "N132": 1.782}, "bond_angles_degrees": [88.8, 110.2, 124.1], "iao_charge": 1.22, "iao_charge_in_the_clean_stack": 1.41}], "largest_move_of_a_host_atom_angstrom": {"within 5 Å": 1.08, "beyond": 0.09}, "hirshfeld_spins": {"Si147": 0.67}, "hyperfine_couplings_MHz": [{"atom": "Si147", "isotope": "Si-29", "isotropic": -1045.5, "principal_values": [-1158.6, -990.1, -987.8]}, {"atom": "O186", "isotope": "O-17", "isotropic": -111.1, "principal_values": [-132.0, -101.5, -99.6]}, {"atom": "N132", "isotope": "N-14", "isotropic": 31.8, "principal_values": [27.7, 28.0, 39.7]}, {"atom": "Si183", "isotope": "Si-29", "isotropic": -28.6, "principal_values": [-32.6, -26.6, -26.6]}], "localised_orbitals": [{"eV": -0.97, "spin": "up", "filling": 1.0, "share_on_the_near_atoms": 0.84, "largest_shares": {"Si147": 0.5, "N132": 0.1, "N140": 0.08, "O186": 0.08}}, {"eV": 2.08, "spin": "down", "filling": 0.0, "share_on_the_near_atoms": 0.43, "largest_shares": {"Si147": 0.26}}], "included_correction_for_periodic_images_eV": 0.0}], "passivated_in_HSE06": [{"charge": "0", "net_spin_moment_mu_B": 0, "atoms": [{"atom": "O237", "bonds_angstrom": {"H238": 0.958, "Si147": 1.633}, "bond_angles_degrees": [114.8], "iao_charge": -0.85}, {"atom": "H238", "bonds_angstrom": {"O237": 0.958}, "iao_charge": 0.39}, {"atom": "Si147", "bonds_angstrom": {"O186": 1.63, "O237": 1.633, "N140": 1.711, "N132": 1.782}, "bond_angles_degrees": [88.8, 100.1, 103.8, 112.2, 116.0, 134.7], "iao_charge": 1.67, "iao_charge_in_the_clean_stack": 1.41}], "new_bonds_angstrom": {"Si147–O237": 1.63, "O237–H238": 0.96}, "largest_move_of_a_host_atom_angstrom": {"within 5 Å": 0.15, "beyond": 0.04}, "included_correction_for_periodic_images_eV": 0.0, "near_atoms_angstrom": {"O237": [-0.41, -0.16, -0.24], "H238": [-0.29, -0.87, 0.4], "Si147": [0.7, 1.03, -0.15], "O186": [0.76, 1.39, 1.43], "N140": [2.19, 0.58, -0.87], "O209": [-0.68, -0.7, 2.25], "N132": [0.3, 1.94, -1.64], "Si183": [0.39, 0.44, 2.74], "N139": [0.42, -0.67, -2.72], "Si163": [1.37, 0.74, -2.43], "Si118": [-1.32, -0.62, -2.82], "Si155": [-2.21, -1.26, 2.02], "O212": [-2.66, -1.8, 0.53], "N134": [-2.13, 0.94, -2.29], "Si180": [-1.25, 2.47, -2.18], "O215": [2.23, -2.4, -1.41], "N129": [-1.95, -2.13, -2.11], "O198": [1.72, -0.33, 3.25], "Si160": [1.27, -2.18, -2.7], "Si171": [-3.25, -1.94, -1.0], "Si167": [3.87, 0.61, -0.97]}}], "hydrogen's_vibrations_in_r²SCAN": {"charge": "0", "stretches_with_only_that_bond's_atoms_moving_per_cm": [{"bond": "O237–H238", "length_angstrom": 0.96, "with_H": {"harmonic": 3810, "anharmonic_fundamental": 3632}, "with_D": {"harmonic": 2774, "anharmonic_fundamental": 2678}}]}, "higher_forms_with_the_passivant": {"charge 0": {"r²SCAN": [{"eV_higher": 0.07, "net_spin_moment_mu_B": 0, "new_bonds_angstrom": {"Si147–O237": 1.63, "O237–H238": 0.96}}]}}, "run_times": ["r²SCAN relaxation in our DFT code, 14 runs (235 to 237 atoms): 60 to 661 s each on 16 vCPUs (AMD EPYC, Intel Xeon).", "search of the defect's forms with the learned potential PET-MAD, 3 runs (235 to 237 atoms): 269 to 533 s each on 16 vCPUs (AMD EPYC).", "r²SCAN single point with a search for lower states in our DFT code, 5 runs (235 to 237 atoms): 84 to 502 s each on 16 vCPUs (AMD EPYC, Intel Xeon).", "r²SCAN rough single points on the proposed forms in our DFT code, 3 runs (235 to 237 atoms): 69 to 271 s each on 16 vCPUs (AMD EPYC, Intel Xeon).", "HSE06 relaxation in our DFT code, 2 runs (236 to 237 atoms): 245 to 516 s each on 16 vCPUs (AMD EPYC, Intel Xeon).", "HSE06 single point with a search for lower states in our DFT code, 4 runs (235 to 236 atoms): 29 to 38 s each on one H200.", "HSE06 relaxation in our DFT code, 3 runs (235 atoms): 14 to 23 s each on one H200.", "HISS single point with a search for lower states in our DFT code, 4 runs (235 to 236 atoms): 46 to 55 s each on one H200.", "TASK single point with a search for lower states in our DFT code, 4 runs (235 to 236 atoms): 90 to 179 s each on 16 vCPUs (AMD EPYC).", "relaxations with a learned potential, and not DFT, 2 runs (237 atoms): 8 to 12 s each on one shared H100.", "HSE06 single point with a search for lower states in our DFT code (237 atoms): 1,415 s on 32 vCPUs (Intel Xeon).", "HISS single point with a search for lower states in our DFT code (237 atoms): 585 s on 32 vCPUs (AMD EPYC).", "r²SCAN displacements of hydrogen in our DFT code (237 atoms): 199 s on 16 vCPUs (AMD EPYC)."]}